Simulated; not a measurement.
{"formula": "NaYbP2S6", "space_group": "P-1", "property": "a calculation that gave no result", "of": "relaxed structure and ground state", "method": {"name": "OFR2", "program": "VASP 6.6.1", "in_general": "The crystal is relaxed with density functional theory in VASP, a plane-wave PAW code, using OFR2, a meta-GGA functional that takes the density's Laplacian in place of the orbitals' kinetic energy, with spin. DFT starts from a learned potential's guess (PET-MAD or PET-OMat) where that lies near the starting structure, and from the starting structure too where the guess goes far. A few collinear magnetic orders are tried wherever a moment survives, and the relaxation keeps the starting symmetry unless such an order lowers it. All this is at 0 K, for perfectly ordered crystals, without zero-point energy, spin–orbit coupling, a Hubbard U or long-range dispersion forces. VASP gives the energies, forces and stresses, and our own optimiser moves the atoms and the cell, with the stress corrected for the finite cutoff. In our tests 14 of 17 magnets with up to four atoms gave a result, for 4 to 38 core-hours each, and most larger ones hadn't after three hours on 16 CPUs. Its stress missed its energy's slope by enough to move the volumes of elemental H, Mn and Fe by 4 to 5%, and its forces on Zr were noisy by up to 0.08 eV/Å. Two elements that it doesn't take here converged in it to energies that seem too low by over 0.1 eV per atom, and a compound could do the same."}, "notes": ["Its times may leave out other runs that it had begun."], "structure": {"relaxed_in": null, "starting_structure": "a measured one from the Crystallography Open Database", "before_relaxation": {"space_group": "P-1", "cell": {"a": 6.824, "b": 7.037, "c": 9.107, "alpha": 87.17, "beta": 87.62, "gamma": 88.3}, "sites": [["Na", "2i", 0.0317, 0.1023, 0.2323], ["Yb", "2i", 0.4727, 0.6186, 0.2441], ["P", "2i", 0.15, 0.536, 0.5269], ["P", "2i", 0.4341, 0.8913, 0.9355], ["S", "2i", 0.153, 0.5268, 0.7489], ["S", "2i", 0.2023, 0.7959, 0.059], ["S", "2i", 0.2029, 0.7916, 0.4293], ["S", "2i", 0.3329, 0.3335, 0.4425], ["S", "2i", 0.3536, 0.3193, 0.0595], ["S", "2i", 0.3762, 0.0191, 0.7402]]}}, "notes_on_the_results": {"notes": ["The electrons did not reach self-consistency."]}, "run_times": {"this_calculation": ["VASP, OFR2 single point, 2 runs (20 atoms, 12 k-points, spin-polarised, light settings): 7.7 to 46 min each on 16 vCPUs (AMD EPYC).", "The learned potential PET-OMat, finite-difference Hessian to precondition DFT's relaxation, 2 runs (20 atoms): 13 to 16 s each on 4 vCPUs (AMD EPYC).", "VASP, OFR2 relaxation, with its SCF unconverged, 4 runs (20 atoms, spin-polarised): from 79 min (24 k-points) to 4.5 h (48 k-points) on 32 vCPUs, summing to 12 h.", "VASP, check of an input that wasn't run, unfinished, 2 runs: 1 to 2 s each on 32 vCPUs.", "Together these used 389 vCPU-hours."]}}